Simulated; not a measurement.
{"formula": "NiCuZn", "space_group": "I4mm", "property": "relaxed structure and formation energy", "method": {"name": "r²SCAN", "program": "dft", "known_error": "On alloys and other crystals with few anions or none in our tests, it missed measured formation enthalpies by 0.05 eV per atom and volumes by 1.5% on average. Its competing phases and elements may have used any of our builds. Put on one zero, their energies agreed within 0.13 meV per atom in nine of ten, but about one magnetic run in fifty ended in another state."}, "notes": ["A learned potential took the relaxation's first steps, and DFT finished it. No distortion of lower symmetry was looked for, except any that an order of spins or orbitals brings, so the crystal may be unstable against one.", "The hull is built from a list of measured and predicted phases of these elements, in the same method. Most of those were relaxed by a learned potential and then loosely by DFT, which in a few left the potential's cell as it was.", "In our tests the cohesive energies of 22 transition metals missed by 0.4 eV per atom on average, and a compound carries its elements' errors in proportion.", "The states at the Fermi level are averaged over about 0.1 eV.", "The formation energy is relative to ferromagnetic fcc Ni, fcc Cu and hcp Zn.", "Our list of phases has no other structure of this formula, so none was compared."], "values": {"formation_energy_eV_per_atom": -0.105, "energy_above_hull_meV_per_atom": 64, "cohesive_energy_eV_per_atom": 3.44, "band_gap_eV": 0.0, "states_at_fermi_level_per_eV_per_atom": 0.35, "unenhanced_sommerfeld_coefficient_mJ_per_K2_per_mol_of_atoms": 0.82, "density_g_per_cm3": 8.95, "volume_Å3_per_atom": 11.61, "magnetic_order": "none", "dimensions_of_bonding": 3, "is_polar": true, "nearest_neighbours_Å": {"Ni–Cu": 2.47, "Ni–Zn": 2.47}, "neighbours": {"Ni": "4 Cu at 2.47 Å, 4 Zn at 2.47 Å and 4 Ni at 2.64 Å [cuboctahedron]", "Cu": "4 Ni at 2.47 Å, 4 Zn at 2.56 Å and 4 Cu at 2.64 Å [cuboctahedron]", "Zn": "4 Ni at 2.47 Å, 4 Cu at 2.56 Å and 4 Zn at 2.64 Å [cuboctahedron]"}, "lowest_mixture_of_other_formulas": [{"formula": "NiZn", "space_group": "P4/mmm", "share_of_atoms": 0.667, "formation_energy_eV_per_atom": -0.254, "structure_is_from": "the Materials Project"}, {"formula": "Cu", "share_of_atoms": 0.333}], "energy_above_that_mixture_meV_per_atom": 64}, "structure": {"cell": {"a": 2.638, "c": 10.003}, "sites": [["Ni", "2a", 0, 0, 0], ["Cu", "2a", 0, 0, 0.3378], ["Zn", "2a", 0, 0, 0.6624]], "relaxed_in": "r²SCAN", "before_relaxation": {"source": "a calculated one from the Alexandria database", "space_group": "I4mm", "cell": {"a": 2.683, "c": 10.101}, "sites": [["Ni", "2a", 0, 0, 0], ["Cu", "2a", 0, 0, 0.3382], ["Zn", "2a", 0, 0, 0.6621]]}}, "notes_on_the_results": {"notes": ["No lower state came from starting with parallel or opposed spins."]}, "run_times": {"relaxation_and_ground_state": ["The learned potential PET-OMat, first guess at the structure, which DFT may not use (3 atoms): 11 s on 4 vCPUs (AMD EPYC).", "r²SCAN single point, 10 runs: from 8 s (3 atoms, 243 k-points, spin-polarised) to 38 s (6 atoms, 576 k-points, spin-polarised, light settings) on 4 vCPUs (Intel Xeon), summing to 2.8 min.", "r²SCAN relaxation (3 atoms, 1,125 k-points, 6 steps): 15 s on 4 vCPUs (Intel Xeon).", "r²SCAN relaxation (3 atoms, 6,561 k-points, 6 steps): 16 s on 16 vCPUs (Intel Xeon).", "r²SCAN single point with band energies (3 atoms, 1,600 k-points, bands at 544 k-points): 25 s on 4 vCPUs (Intel Xeon).", "Together these used 19 vCPU-minutes."]}}